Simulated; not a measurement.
{"material": "GaN with O on 6.25% of the anion sites and compensating vacancies on 2.08% of the cation sites, stress-free", "series": ["Wurtzites with 3 O on anion sites and 1 cation vacancy, in a cell of 48 formula units, stress-free: the host changes", "GaN with 3n O on anion sites and n cation vacancies, in a cell of 48 formula units, stress-free: the number n changes"], "method": "Plane-wave PAW DFT in our DFT code, with static nuclei, in a neutral periodic cell of 48 formula units, Ga47N45O3. Structures were searched with the learned potential PET-MAD, which also proposed the steps, and relaxed on r²SCAN+rVV10's forces at the k-point (¼, ¼, ¼). Values in r²SCAN, PBEsol and LDA are each relaxed again in that functional, on its own lattice, and HSE06's are single points on the r²SCAN+rVV10 structures. Energies, gaps and charges are taken on four k-points that include Γ, after a search for lower electronic states, which also tries spin in the main method, and in the others if the gap is narrow. A gap is between the last filled and the first empty level there, a defect's included. The smooth cutoff is centred at 570 eV, or 510 eV in HSE06. The cell's size and c/a are free, and it keeps its hexagonal shape. Coordinations are Hoppe's effective ones, with their weighted bond lengths. The dopants' and vacancies' sites aren't searched again in the reversed state, so it can differ in energy. Uniform reversal is a climbing elastic band on which the columns of atoms along c are held in step. The atoms are otherwise free. A barrier is its top over the starting state. That top wasn't tested for a second unstable direction, so a lower way may lie beside it. The polarisation is half the charge that a reversal moves along c, by Berry phases. Those phases, and the images' and the reversed state's energies, are at (¼, ¼, ¼). The steepest slope is the field along c at which the band's own path would run downhill throughout. Nothing is relaxed in a field, so it only estimates the intrinsic coercive field. Real films switch by nuclei and moving walls, at lower fields. The free path holds no atoms, and its barrier depends on the cell's size. It was searched with PET-MAD, on which its way between the saddles rests. The other methods have only the saddle that is highest in the main one.", "known_errors": ["The checks against measurements give mean differences, for r²SCAN+rVV10 unless another method is named. Our marks were set beforehand. A value's is in brackets, and changes between compositions or stresses have to be within 50% of their size, with 80% going the right way.", "The polarisation, against the remanent one of AlScN, AlBN, AlYN, AlGdN, GaScN and ZnMgO films: 7% off on 15 values (mark 10%); the changes are 37% off; 6 of 6 go the right way. This met our marks.", "The steepest slope of a uniform reversal's energy against its polarisation, in stress-free cells, against alloy films' coercive fields: 4.0 times as large on 9 values (mark 50%). This missed our marks. In clamped AlScN it's 6 times. Films switch by nuclei and moving walls.", "That slope's relative changes, against those of coercive fields: the changes are 39% off; 12 of 14 go the right way. This met our marks.", "Barriers have no measured values. Other dopants weren't checked, nor the effects of vacancies.", "VASP's r²SCAN+rVV10 differs by 1% on 6 barriers (of 228 meV per formula unit on average).", "In undoped crystals, on 24 barriers (of 409 meV per formula unit on average), the differences from the RPA are 3% for r²SCAN+rVV10, 4% for r²SCAN, 8% for PBEsol, 4% for LDA and 2% for HSE06.", "The free path is searched twice, the second time harder, and the lower sound one is kept. ", "Our DFT code warns that the Berry phases' mesh is coarse, but 2×2×4 k-points changed 7 polarisations by 0.2% at most.", "Another quasi-random arrangement of the dopants changed 12 uniform barriers by 4% on average, and 19 meV per formula unit at most."], "starting_state": {"r²SCAN+rVV10": {"a_A": 3.178, "c_A": 5.166, "c_over_a": 1.626, "mean_u": 0.3772, "least_and_most_buckling_of_a_column_A": [0.55, 0.64], "volume_per_cation_site_A3": 22.59, "by_element": {"Ga": {"coordination": 4.0, "bond_A": 1.939, "bader_charge_e": 1.68}, "N": {"coordination": 4.0, "bond_A": 1.941, "bader_charge_e": -1.67}, "O": {"coordination": 3.0, "bond_A": 1.896, "bader_charge_e": -1.33}}}, "gap_eV": {"r²SCAN+rVV10": 1.83, "HSE06": 2.76}}, "uniform_reversal": {"by the layered hexagonal structure": {"motion": "Each buckled layer flattens, and buckles the other way.", "barrier_meV_per_formula_unit": {"r²SCAN+rVV10": 450.5, "r²SCAN": 456.7, "PBEsol": 429.2, "LDA": 446.1, "HSE06": 452.7}, "polarisation_uC_per_cm2": {"r²SCAN+rVV10": 130.0, "r²SCAN": 129.3, "PBEsol": 129.5, "LDA": 132.2}, "steepest_slope_as_a_field_there_and_back_MV_per_cm": {"r²SCAN+rVV10": [40.5, 40.5], "r²SCAN": [39.7, 39.7], "PBEsol": [39.0, 39.0], "LDA": [40.8, 40.7]}, "reversed_state's_energy_meV_per_formula_unit": {"r²SCAN+rVV10": 0.0, "r²SCAN": 0.0, "PBEsol": -0.1, "LDA": 0.0}, "r²SCAN+rVV10": {"anions'_mean_travel_against_the_cations_A": 1.27, "effective_charge_of_an_anion_over_that_travel_e": -2.89, "images": {"charge_switched_uC_per_cm2": [0.0, 6.6, 17.3, 34.6, 60.6, 93.2, 130.0, 166.6, 199.1, 225.1, 242.7, 253.4, 260.0], "energy_meV_per_formula_unit": [0.0, 23.1, 84.0, 176.1, 295.3, 405.4, 451.2, 405.9, 296.8, 177.5, 84.3, 23.1, 0.0], "largest_force_left_eV_per_A": 0.08}}, "top": {"r²SCAN+rVV10": {"a_A": 3.304, "c_A": 4.674, "c_over_a": 1.415, "mean_u": 0.5, "least_and_most_buckling_of_a_column_A": [0.0, 0.0], "volume_per_cation_site_A3": 22.09, "by_element": {"Ga": {"coordination": 3.6, "bond_A": 1.937, "bader_charge_e": 1.72}, "N": {"coordination": 3.5, "bond_A": 1.937, "bader_charge_e": -1.71}, "O": {"coordination": 2.8, "bond_A": 1.937, "bader_charge_e": -1.34}}}, "gap_eV": {"r²SCAN+rVV10": 1.97, "HSE06": 2.82}}}}, "lowest_free_path_found": {"search": "PET-MAD relaxed 10 paths, towards 1 reversed state. The one that was kept, by its r²SCAN+rVV10 top, began as the route by the layered hexagonal structure, taken by single columns. It has 21 high summits in PET-MAD, of which r²SCAN+rVV10 refined 1.", "barrier_meV_per_formula_unit": {"r²SCAN+rVV10": 112.3, "r²SCAN": 106.4, "PBEsol": 104.7, "LDA": 112.1, "HSE06": 102.7}, "r²SCAN+rVV10": {"barrier_eV_per_cell": 5.39, "barrier_over_the_lowest_uniform_one": 0.25, "columns_at_the_top": {"under a fifth of the way": 13, "on their way": 1, "over four fifths of the way": 10}}, "top": {"r²SCAN+rVV10": {"a_A": 3.193, "c_A": 5.239, "c_over_a": 1.641, "mean_u": 0.4813, "least_and_most_buckling_of_a_column_A": [-0.68, 0.67], "volume_per_cation_site_A3": 23.13, "by_element": {"Ga": {"coordination": 3.9, "bond_A": 1.935, "bader_charge_e": 1.69}, "N": {"coordination": 3.9, "bond_A": 1.937, "bader_charge_e": -1.67}, "O": {"coordination": 3.0, "bond_A": 1.898, "bader_charge_e": -1.33}}}, "gap_eV": {"r²SCAN+rVV10": 1.88, "HSE06": 2.81}}}, "changes": {"from": "GaN, stress-free", "the barrier to uniform reversal by the layered hexagonal structure, in meV per formula unit": {"r²SCAN+rVV10": -39.7, "r²SCAN": -38.7, "PBEsol": -38.9, "LDA": -40.9, "HSE06": -37.0, "methods_agree_on_the_sign": "yes"}, "the barrier on the lowest free path found, in meV per formula unit": {"r²SCAN+rVV10": -13.9, "r²SCAN": -13.6, "PBEsol": -13.8, "LDA": -14.5, "HSE06": -13.7, "methods_agree_on_the_sign": "yes"}, "the polarisation that reverses by the layered hexagonal structure, in μC/cm²": {"r²SCAN+rVV10": -4.2, "r²SCAN": -4.2, "PBEsol": -4.2, "LDA": -4.4, "methods_agree_on_the_sign": "yes"}}, "r²SCAN+rVV10_structure_at_the_top_by_the_layered_hexagonal_structure": {"cell_A": [[9.912, 0.0, 0.0], [0.0, 11.446, 0.0], [0.0, 0.0, 9.348]], "fractional_positions": {"Ga": "0.0000 0.0000 0.9667; 0.1670 0.2496 0.9699; 0.9999 0.1654 0.2190; 0.1673 0.4169 0.2189; 0.0000 0.0000 0.4712; 0.1670 0.2497 0.4680; 0.9999 0.1679 0.7189; 0.1650 0.4169 0.7190; 0.0000 0.5004 0.9730; 0.1675 0.7505 0.9661; 0.0000 0.6684 0.2189; 0.1683 0.9175 0.2190; 0.0000 0.5004 0.4649; 0.1674 0.7504 0.4718; 0.0000 0.6667 0.7190; 0.1639 0.9167 0.7189; 0.3375 0.9979 0.9609; 0.5000 0.2490 0.9657; 0.3335 0.1647 0.2190; 0.5000 0.4162 0.2190; 0.3375 0.9979 0.4770; 0.5000 0.2490 0.4723; 0.3310 0.1698 0.7189; 0.5000 0.4156 0.7190; 0.3338 0.5003 0.9690; 0.5000 0.7542 0.9596; 0.3354 0.6677 0.2189; 0.5000 0.9165 0.2190; 0.3338 0.5002 0.4689; 0.5000 0.7542 0.4783; 0.3309 0.6630 0.7190; 0.6626 0.9979 0.9610; 0.8330 0.2497 0.9699; 0.6664 0.1647 0.2190; 0.8327 0.4169 0.2189; 0.6626 0.9979 0.4770; 0.8330 0.2497 0.4680; 0.6690 0.1698 0.7190; 0.8349 0.4170 0.7190; 0.6662 0.5003 0.9690; 0.8326 0.7504 0.9661; 0.6645 0.6677 0.2190; 0.8316 0.9175 0.2189; 0.6662 0.5003 0.4689; 0.8326 0.7504 0.4718; 0.6690 0.6631 0.7189; 0.8360 0.9167 0.7190", "N": "0.0000 0.9970 0.2189; 0.1687 0.2495 0.2190; 0.0000 0.1666 0.4627; 0.1668 0.4168 0.4666; 0.0000 0.0031 0.7190; 0.1636 0.2518 0.7189; 0.0000 0.1666 0.9752; 0.1668 0.4168 0.9713; 0.0000 0.5005 0.2188; 0.1691 0.7511 0.2190; 0.0000 0.6675 0.4644; 0.1680 0.9173 0.4791; 0.0000 0.5013 0.7191; 0.1658 0.7497 0.7190; 0.0000 0.6675 0.9735; 0.1681 0.9173 0.9588; 0.3309 0.0012 0.2191; 0.5000 0.2479 0.2189; 0.3334 0.1652 0.4799; 0.5000 0.4159 0.4644; 0.5000 0.2500 0.7190; 0.3334 0.1651 0.9580; 0.5000 0.4159 0.9735; 0.3333 0.5018 0.2189; 0.5000 0.7476 0.2189; 0.3347 0.6674 0.4804; 0.5000 0.9166 0.4516; 0.3330 0.4962 0.7190; 0.3347 0.6674 0.9575; 0.5000 0.9166 0.9864; 0.6692 0.0012 0.2189; 0.8313 0.2495 0.2190; 0.6666 0.1651 0.4799; 0.8332 0.4168 0.4666; 0.8364 0.2518 0.7189; 0.6666 0.1652 0.9581; 0.8331 0.4168 0.9713; 0.6667 0.5018 0.2190; 0.8309 0.7510 0.2190; 0.6653 0.6674 0.4804; 0.8319 0.9173 0.4791; 0.6669 0.4963 0.7189; 0.8342 0.7497 0.7190; 0.6653 0.6674 0.9575; 0.8319 0.9172 0.9589", "O": "0.3228 0.0057 0.7188; 0.5000 0.7378 0.7190; 0.6773 0.0057 0.7190"}}, "run_times": ["one route's r²SCAN+rVV10 relaxations and elastic bands in our DFT code, with starts and steps from PET-MAD (95 atoms): 1,064 s on 8 vCPUs (Intel Xeon).", "a search for paths with PET-MAD, and its r²SCAN+rVV10 saddles in our DFT code, 2 runs (95 atoms): 2,699 to 6,535 s each on 16 vCPUs (Intel Xeon Platinum 8259CL).", "r²SCAN+rVV10 single points in our DFT code, with a search for lower electronic states and Bader charges (95 atoms): 369 s on 16 vCPUs (Intel Xeon).", "the phases, bands and saddle relaxed again in r²SCAN, in our DFT code, with steps from PET-MAD (95 atoms): 1,837 s on 8 vCPUs (Intel Xeon).", "r²SCAN single points in our DFT code, with a search for lower electronic states (95 atoms): 81 s on 16 vCPUs (Intel Xeon).", "the phases, bands and saddle relaxed again in PBEsol, in our DFT code, with steps from PET-MAD (95 atoms): 315 s on 8 vCPUs (Intel Xeon).", "PBEsol single points in our DFT code, with a search for lower electronic states (95 atoms): 138 s on 16 vCPUs (AMD EPYC).", "the phases, bands and saddle relaxed again in LDA, in our DFT code, with steps from PET-MAD (95 atoms): 658 s on 8 vCPUs (Intel Xeon).", "LDA single points in our DFT code, with a search for lower electronic states (95 atoms): 61 s on 16 vCPUs (AMD EPYC).", "HSE06 single points in our DFT code, with a search for lower electronic states (95 atoms): 3,992 s on 16 vCPUs (AMD EPYC).", "r²SCAN+rVV10 single points in our DFT code, with a search for lower electronic states and Berry phases (95 atoms): 128 s on 16 vCPUs (Intel Xeon 6975P-C).", "r²SCAN single points in our DFT code, with a search for lower electronic states and Berry phases (95 atoms): 95 s on 16 vCPUs (AMD EPYC).", "PBEsol single points in our DFT code, with a search for lower electronic states and Berry phases (95 atoms): 164 s on 16 vCPUs (Intel Xeon Platinum 8375C).", "LDA single points in our DFT code, with a search for lower electronic states and Berry phases (95 atoms): 139 s on 16 vCPUs (AMD EPYC 9755)."]}